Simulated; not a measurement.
{"formula": "PrOBr", "space_group": "P4/nmm", "property": "point defect", "of": {"defect": "Mg on Pr's site"}, "method": {"name": "HSE06 supercell at one k-point, with the atoms held where r²SCAN+rVV10 left them after a search in PBEsol, and corrected for its size", "program": "VASP 6.6.1, with our DFT code for the band gap and the permittivities, and pydefect 0.10.1 for the correction", "known_error": "Only two deep acceptors' levels were checked, which were 0.06 and 0.13 eV deeper than measured; it binds localised holes less deeply than our study in r²SCAN, by up to 2 eV in the widest gaps."}, "notes": ["Charges from +3 to −1 were calculated, in a supercell of 48 atoms whose images lie 11.0 Å apart. There, at one mean-value k-point, away from Γ, VASP relaxed 14 defect structures with PBEsol, and then, with r²SCAN+rVV10, the best at each charge that the defect held. A relaxation stops, often at its first step in the second functional, once it is predicted to gain under 4 meV more in the first or 8 meV in the second, and that gain is counted. One that runs out of steps may have up to 50 meV left. The size correction (after Kumagai and Oba) uses a static permittivity of 10.6 to 13.8 by axis.", "A real Pr ion may take a hole itself, and turn tetravalent, so a state or level that has holes on other atoms may not be real.", "This Mg has no valence electron left to give once the defect's charge is −1, so at +1 the further holes are on the host's atoms. Only the nearest neighbours are listed, so longer bonds may be left out.", "The remaining notes are on the crystal's structure and ground state.", "Pr is calculated as trivalent, with its 4f electrons held in the core, so their moment and levels are left out. Its PAW file is pslibrary's, regenerated with an added f projector that was set by agreement with VASP.", "Pr's filled 4f level can really lie above the anions' bands, and narrow the gap greatly.", "The gap in r²SCAN+rVV10 is usually too narrow, unless a real 4f level lies inside it."], "caution": "Some of these results are doubtful; see the notes after them.", "values": {"host_band_gap_eV": 5.53, "stable_charges": null, "transition_levels": [{"charges": "+1/-1", "above_valence_band_eV": null, "below_conduction_band_eV": null}]}, "structure": {"origin_choice": 2, "cell": {"a": 4.107, "c": 7.364}, "sites": [["Pr", "2c", 0.25, 0.25, 0.1613], ["O", "2a", 0.75, 0.25, 0], ["Br", "2c", 0.25, 0.25, 0.636]], "relaxed_in": "r²SCAN+rVV10", "starting_structure": "a measured one from the Crystallography Open Database"}, "ground_state": {"method": "r²SCAN+rVV10", "program": "our DFT code", "energy_above_hull_meV_per_atom": 0, "magnetic_order_without_4f_moments": "none"}, "notes_on_the_results": {"notes": ["VASP then ran HSE06 on three of the defect's structures and on the perfect cell, with the atoms held. Those are the states that were stable in r²SCAN or might become so, and the hybrid hasn't tested any other charge. The valence-band top is the perfect cell's highest level, moved by r²SCAN's step from its k-point to the true top, and the gap of 5.5 eV is HSE06's by our DFT code. The 4f electrons of Pr are held in the core, so any band edge, level or trapping that they would bring is left out.", "As the Fermi level rises through the gap, the defect's charge seems to go from +1 to −1. (+1/−1) isn't settled: at a charge of 0, the study in r²SCAN, with self-interaction taken out, traps its hole, and the hybrid binds it less than that study does, and by under 0.6 eV if at all, on a structure from that study. Whatever that state's energy, the charges +1 and −1 cross 0.41 eV above the valence-band top and 5.12 eV below the conduction-band bottom, so the acceptor level is at least that deep. The charge of +1 may not be stable at all, since the state at a charge of 0 may lie lower.", "Counting from the valence-band top, the study from r²SCAN+rVV10's energies, in the same gap, has (+1/0) unsettled at 0.17 eV; (0/−1) at 0.71 eV. That study's energy at a charge of 0 isn't plain r²SCAN's, whose self-interaction tends to spread a carrier. The trapped hole's energy is taken from its orbital, as calculated in the same structure without that carrier.", "At a charge of −1, it has 4 O at 2.06 Å, where Pr had 4 O at 2.37 Å and 4 Br at 3.27 Å (of which 4 Br are now 3.71 Å away), and lies 0.8 Å off the site. At a charge of +1, it has 4 O at 1.99 to 2.09 Å and 3 Br at 2.98 to 3.39 Å, where Pr had 4 O at 2.37 Å and 4 Br at 3.27 Å (of which 1 Br is now 3.99 Å away), and lies 0.6 Å off the site, and 2 O atoms have moved 0.7 Å towards the defect's site, and two O have formed a bond of 1.54 Å.", "At a charge of +1, HSE06 leaves a force of 0.9 eV/Å, net of any in the perfect cell, on an atom, so that state might gain up to some tenths of an eV by relaxing. With self-interaction taken out, the study in r²SCAN traps a hole 0.71 eV from the valence-band top, at a charge of 0. Methods can differ by half an eV or more on such a carrier, even on one structure.", "These further numbers aren't settled. A state at a charge of 0 isn't counted, since a carrier is bound less than in r²SCAN with its self-interaction taken out. If it is counted, then by HSE06's own states, at +1, 0 and −1, the metastable (0/−1) lies 0.37 eV above the valence-band top.", "HSE06 often makes so wide a gap too narrow, by a few tenths of an eV or, in the widest, by over 2 eV, so levels may lie further from one edge or both than is given, and one just inside the true gap may be missed."]}, "run_times": {"this_property": ["Our DFT code, r²SCAN single point, 2 runs (6 atoms): 6 s (64 k-points) and 9 s (294 k-points) on 4 vCPUs (AMD EPYC).", "Our DFT code, r²SCAN single point with band energies, 3 runs (6 atoms): from 5 s (144 k-points, bands at 4 k-points) to 8 s (64 k-points, bands at 66 k-points) on 4 vCPUs (AMD EPYC), summing to 20 s.", "Our DFT code, HSE06 single point with band energies (6 atoms, 75 k-points, bands at 3 k-points): 34 s on 16 vCPUs (AMD EPYC).", "Our DFT code, r²SCAN DFPT Γ-point phonons, permittivity and Born charges with their ground state (6 atoms, 64 k-points, 64-point k-mesh for the field's response in a reduced basis, 288-point k-mesh for the sum of the electric susceptibility): 91 s on 4 vCPUs (AMD EPYC).", "pydefect, finite-size charge corrections, 25 runs: 2 to 4 s each on 4 vCPUs (AMD EPYC), summing to 65 s.", "Its runs, timed or not, include those on the perfect crystal, and the semilocal search for the defect's structures."]}}